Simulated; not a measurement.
{"step": "CH3OH* → CH3* + OH*", "face": "Mo₅Si₃(110)", "about": "Part of a network of reactions for the thermal atomic layer deposition of Mo5Si3 on itself. The slab was cut from the crystal at rev-vdW-DF2's lattice (a = 9.661, c = 4.905 Å), and is 6.8 Å thick, with its lowest 39% of atoms held and Si outermost. In rev-vdW-DF2 it had the lowest surface energy of 18 endings of 3 low-index faces that aren't polar, each in its smallest cell, at chemical potentials midway between those of the film's equilibria with its two neighbouring solids. In rev-vdW-DF2's tests of this slab with Cl, CO and an adatom, a finer k-mesh than the energies' moved an energy of adsorption by up to 0.01 eV (0.7%), a wider cell (where the site was the same) by 0.010 eV (0.5%), and more held layers by 0.11 eV (5.8%), where the percentages are of those energies' mean size.", "method": "Plane-wave PAW DFT in our DFT code. rev-vdW-DF2 made the structures and vibrations, from starts that learned potentials proposed, and r²SCAN+rVV10, optB88-vdW and RPBE are single points on those structures. optB88-vdW is close kin to rev-vdW-DF2, so their agreement shows little, and RPBE has no dispersion, so it binds large fragments too weakly. A star marks what is adsorbed. Each fragment is alone in its cell on a clean face, where a film that grows is crowded and rough. Energies are electronic, with no zero-point energy unless they say so. The slab is Mo30Si24, with its lowest 21 atoms held, in a cell of 1.01 nm² by 22.5 Å, with a dipole correction. Its k-mesh is 2×2 shifted for structures and 3×3 for energies, which are extrapolated from a Gaussian smearing of 0.2 eV. Each energy had a search for lower electronic states. rev-vdW-DF2's also tested for a magnet, and the other methods have spin only where it found one. Wavenumbers are with the slab held still, so by the reduced mass the stretch of a bond to one of its atoms is too low, by up to about half where that atom is much the lighter. Reactants and products are each at their lowest found, and apart, from runs that aren't among those timed here. Free molecules and solids were relaxed in rev-vdW-DF2 too, in cells and meshes of their own, and each method has one cutoff for them and the slab. Atoms count as bonded within 1.22 times the sum of their covalent radii plus 0.1 Å, and hollows of different stacking aren't told apart.", "search": "The learned potential PET-MAD began 18 scans and 40 guesses with the bonds half made, and refined the lowest, which it also tried at 24 other places. Another learned potential climbed from 32 copies of the lowest tops. DFT tried 3 of the lowest paths, and a lower one may exist. Moves between sites and conformers are taken to be faster than the step. One calculator jumped between all these structures, which is the likely cause of any warning on its trajectory's energy.", "known_errors": ["Against 15 barriers of small molecules on Ru, Rh, Ir and NiAl, derived from measurements (three are those of functionals that match molecular beams, one of them RPBE), the mean absolute error was 0.41 eV (46% of the mean size) in rev-vdW-DF2, 0.50 (55%) in r²SCAN+rVV10, 0.35 (39%) in optB88-vdW and 0.16 (18%) in RPBE. On average rev-vdW-DF2 put the 7 from the gas 0.56 eV (77%) too low, the 5 splittings on the surface 0.29 eV (31%) too low and the 3 recombinations 0.28 eV (22%) too high. In rev-vdW-DF2, 29 differences between them of over 0.2 eV (0.87 on average) were 58% off, and 86% had the right sign. So rev-vdW-DF2 missed our pass mark (0.2 eV and 25%, with differences under 50% off and 85% right in sign). RPBE met it. Trends between faces are barely tested. No measured case had a halogen, a precursor or a large ligand, or was on Mo or a silicide.", "A random 162 steps were searched again on PET-MAD alone, about three times as hard and from another seed. In rev-vdW-DF2 its top was over 0.1 eV lower (about 14% of a typical barrier) in 24, and that much higher in 11. Only 10 of the lower ones were converged saddles that lead to the products, and those were at most 0.5 eV lower.", "As a test of the program alone, VASP made r²SCAN+rVV10 single points on the same structures for 1099 steps of smaller fragments without spin. Its barriers differed from our DFT code's by a mean 0.004 eV (0.6% of their mean size), and by at most 0.03."], "outcome": "The top is a saddle that was converged on DFT's forces, with a negative curvature along its mode. DFT relaxations from its two sides gave the structures before and after it. Those could stop at 0.05 eV/Å, so either may be a shelf and no true minimum.", "top_above_the_reactants_eV": {"rev-vdW-DF2": 0.93, "r²SCAN+rVV10": 0.9, "optB88-vdW": 0.87, "RPBE": 0.92, "range": "0.06 eV, 7% of their mean size (0.06 eV without RPBE)"}, "top_above_the_free_molecule_eV": {"rev-vdW-DF2": 0.3, "r²SCAN+rVV10": 0.12, "optB88-vdW": 0.2, "RPBE": 0.98, "range": "0.86 eV, 215% of their mean size (0.18 eV without RPBE)", "signs": "agree"}, "reaction_energy_eV": {"rev-vdW-DF2": -1.44, "r²SCAN+rVV10": -1.5, "optB88-vdW": -1.45, "RPBE": -1.35, "range": "0.15 eV, 10% of their mean size (0.06 eV without RPBE)", "signs": "agree"}, "rates": {"about": "By transition-state theory, at kT/h over the highest in free energy of the top and the two sides, with no tunnelling, diffusion or count of equivalent paths. Where two fragments meet, a constant is per site, and is to be multiplied by both coverages. The adsorbate's atoms vibrate harmonically on a rigid slab, with imaginary modes and those under 50 cm⁻¹ raised to that, which understates the entropy of what is loosely bound.", "°C": [200, 300, 400], "forward": {"rev-vdW-DF2_zero_point_change_to_the_top_eV": -0.17, "rev-vdW-DF2_prefactor_over_the_top_at_300_°C_per_s": "2.0e+13", "log10_rate_constant_per_s": {"rev-vdW-DF2": [5.0, 6.6, 7.7], "r²SCAN+rVV10": [5.4, 6.9, 7.9], "optB88-vdW": [5.7, 7.1, 8.2], "RPBE": [5.1, 6.6, 7.7], "range": [0.7, 0.5, 0.5], "range_without_RPBE": [0.7, 0.5, 0.5]}}, "backward": {"rev-vdW-DF2_zero_point_change_to_the_top_eV": -0.06, "rev-vdW-DF2_prefactor_over_the_top_at_300_°C_per_s": "1.3e+14", "log10_rate_constant_per_s": {"rev-vdW-DF2": [-10.7, -6.3, -3.2], "r²SCAN+rVV10": [-10.9, -6.5, -3.3], "optB88-vdW": [-10.0, -5.7, -2.7], "RPBE": [-9.6, -5.4, -2.4], "range": [1.3, 1.1, 0.9], "range_without_RPBE": [0.9, 0.8, 0.6]}}, "from_the_gas": {"about": "Of an ideal gas that is trapped at every collision, and then either leaves or takes this step, on 15 sites a nm².", "collisions_per_site_and_s_at_10_Pa": [14000.0, 13000.0, 12000.0], "log10_chance_per_collision": {"rev-vdW-DF2": [-5.7, -5.1, -4.6], "r²SCAN+rVV10": [-3.8, -3.6, -3.3], "optB88-vdW": [-4.6, -4.2, -3.9], "RPBE": [-12.9, -11.1, -9.8], "range": [9.1, 7.5, 6.5], "range_without_RPBE": [1.9, 1.5, 1.3]}}}, "in_rev-vdW-DF2": {"apart": {"CH3OH*": "O to 2 Mo", "CH3*": "C to 2 Mo; H to 1 Mo", "OH*": "O to 2 Mo"}, "along_the_path": {"before": {"eV_against_the_top_on_the_structures_mesh": -1.02, "parting_C1–O5_Å": 1.47, "bonded": "O to 2 Mo"}, "top": {"eV_against_the_top_on_the_structures_mesh": 0.0, "parting_C1–O5_Å": 2.3, "bonded": "O to 2 Mo"}, "after": {"eV_against_the_top_on_the_structures_mesh": -1.88, "parting_C1–O5_Å": 2.9, "bonded": "C to 1 Si; O to 2 Mo"}}, "at_the_top": {"bonds_to_the_slab_Å": {"O5–Mo(s)": [2.15, 2.16]}, "own_bonds_Å": {"C1–H2": 1.09, "C1–H3": 1.09, "C1–H4": 1.09, "O5–H6": 0.98}, "bader_charge_e": -0.46, "bader_charges_e": {"C1": -0.04, "H2": 0.04, "H3": 0.04, "H4": 0.04, "O5": -1.08, "H6": 0.54}, "work_function_eV": {"clean": 4.92, "with_it": 4.53}, "d_band_centre_of_the_bonded_atoms_when_clean_eV": -0.32, "moment_of_the_cell_μB": 0.73, "largest_move_of_a_slab_atom_Å": 0.14, "wavenumbers_cm-1": "222i 64 102 133 169 299 371 440 521 700 704 840 1348 1361 3012 3187 3191 3529", "structure_Å": "C1 0.00 0.00 2.13; H2 -0.99 -0.39 1.92; H3 0.59 -0.47 2.92; H4 0.23 1.03 1.87; O5 1.35 -1.27 0.76; H6 1.92 -1.80 1.36; Mo(s) 2.35 -0.38 -0.92; Mo(s) 0.54 -2.34 -0.92"}}, "notes": ["The top's structure and vibrations were found without spin. Its single point has spin, which lowers it by 0.10 eV in rev-vdW-DF2.", "No barrier was sought between the gas and its adsorbed state."], "doubts": ["Some of these results are doubtful; see the notes after them."], "notes_on_the_results": {"doubts": ["The top has a force of 0.45 eV/Å in the run that gave its energy."]}, "run_times": ["a search for a fragment's poses with the learned potential PET-MAD (60 atoms): 260 s on 16 vCPUs (AMD EPYC).", "a search for a step's saddles with the learned potential PET-MAD (60 atoms): 787 s on 16 vCPUs (AMD EPYC).", "rev-vdW-DF2 search for a saddle and its ends in our DFT code, with the learned potential PET-MAD choosing the steps, 3 runs (60 atoms): 507 to 10,898 s each on 16 vCPUs (AMD EPYC, Intel Xeon).", "rev-vdW-DF2 relaxation of a slab in our DFT code (54 atoms): 20 s on 16 vCPUs (AMD EPYC).", "rev-vdW-DF2 single point on a slab in our DFT code, with a search for lower electronic states, 3 runs (54 to 60 atoms): 14 to 211 s each on 16 vCPUs (AMD EPYC, Intel Xeon).", "r²SCAN+rVV10 single point on a slab in our DFT code, with a search for lower electronic states, 2 runs (54 to 60 atoms): 105 to 433 s each on 16 vCPUs (Intel Xeon).", "optB88-vdW single point on a slab in our DFT code, with a search for lower electronic states, 2 runs (54 to 60 atoms): 19 to 169 s each on 16 vCPUs (AMD EPYC, Intel Xeon).", "RPBE single point on a slab in our DFT code, with a search for lower electronic states, 2 runs (54 to 60 atoms): 16 to 273 s each on 16 vCPUs (AMD EPYC, Intel Xeon).", "searches for saddles and their ends with a learned potential, and not DFT (60 atoms): 47 s on one shared H100.", "rev-vdW-DF2 force constants of an adsorbate by finite differences in our DFT code (60 atoms): 322 s on 16 vCPUs (AMD EPYC)."]}